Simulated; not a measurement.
{"formula": "Sc6Pd5Ge", "space_group": "Immm", "property": "relaxed structure and formation energy", "method": {"name": "r²SCAN", "program": "dft", "known_error": "On alloys and other crystals with few anions or none in our tests, it missed measured formation enthalpies by 0.05 eV per atom and volumes by 1.5% on average. Its competing phases and elements may have used any of our builds. Put on one zero, their energies agreed within 0.13 meV per atom in nine of ten, but about one magnetic run in fifty ended in another state."}, "notes": ["A learned potential took the relaxation's first steps, and DFT finished it. No distortion of lower symmetry was looked for, except any that an order of spins or orbitals brings, so the crystal may be unstable against one.", "The hull is built from a list of measured and predicted phases of these elements, in the same method. Most of those were relaxed by a learned potential and then loosely by DFT, which in a few left the potential's cell as it was.", "In our tests the cohesive energies of 22 transition metals missed by 0.4 eV per atom on average, and a compound carries its elements' errors in proportion.", "The states at the Fermi level are averaged over about 0.1 eV.", "A label such as Sc1 counts that element's sites, in the structure's order.", "The formation energy is relative to hcp Sc (ferromagnetic in r²SCAN, unlike the real metal; the moments lower that metal by about 40 meV per Sc atom), fcc Pd (ferromagnetic in r²SCAN, unlike the real metal; the moments lower that metal by about 10 meV per Pd atom) and diamond Ge.", "Our list of phases has no other structure of this formula, so none was compared."], "structure": {"cell": {"a": 4.664, "b": 6.614, "c": 14.029}, "sites": [["Sc", "4g", 0, 0.2475, 0], ["Sc", "8l", 0, 0.2508, 0.3326], ["Pd", "2b", 0, 0.5, 0.5], ["Pd", "4i", 0, 0, 0.1659], ["Pd", "4j", 0.5, 0, 0.3315], ["Ge", "2c", 0.5, 0.5, 0]], "relaxed_in": "r²SCAN", "before_relaxation": {"source": "a calculated one from the Alexandria database", "space_group": "Immm", "cell": {"a": 4.692, "b": 6.642, "c": 14.09}, "sites": [["Sc", "4g", 0, 0.2468, 0], ["Sc", "8l", 0, 0.2509, 0.3324], ["Pd", "2b", 0, 0.5, 0.5], ["Pd", "4i", 0, 0, 0.1669], ["Pd", "4j", 0.5, 0, 0.3346], ["Ge", "2c", 0.5, 0.5, 0]]}}, "values": {"formation_energy_eV_per_atom": -0.888, "energy_above_hull_meV_per_atom": 28, "cohesive_energy_eV_per_atom": 4.93, "band_gap_eV": 0.0, "states_at_fermi_level_per_eV_per_atom": 0.6, "unenhanced_sommerfeld_coefficient_mJ_per_K2_per_mol_of_atoms": 1.4, "density_g_per_cm3": 6.71, "volume_Å3_per_atom": 18.03, "magnetic_order": "none", "dimensions_of_bonding": 3, "is_polar": false, "nearest_neighbours_Å": {"Sc–Pd": 2.83, "Sc–Ge": 2.87}, "neighbours": {"Sc1": "6 Pd (4 at 2.85 and 2 at 2.89 Å), 2 Ge at 2.87 Å and 6 Sc (1 at 3.27, 4 at 3.31 and 1 at 3.34 Å)", "Sc2": "7 Pd (1 at 2.83, 4 at 2.86 and 2 at 2.87 Å), 1 Ge at 2.87 Å and 6 Sc at 3.29 to 3.32 Å", "Pd1": "8 Sc (4 at 2.85 and 4 at 2.87 Å), 4 Pd at 3.29 Å and 2 Ge at 3.31 Å", "Pd2": "8 Sc (2 at 2.85, 4 at 2.86 and 2 at 2.87 Å) and 6 Pd (4 at 3.29 and 2 at 3.31 Å)", "Pd3": "8 Sc (2 at 2.83, 4 at 2.86 and 2 at 2.89 Å), 4 Pd (2 at 3.29 and 2 at 3.31 Å) and 2 Ge at 3.32 Å", "Ge": "8 Sc at 2.87 Å and 6 Pd (2 at 3.31 and 4 at 3.32 Å)"}, "lowest_mixture_of_other_formulas": [{"formula": "ScPd", "space_group": "Pm-3m", "share_of_atoms": 0.767, "formation_energy_eV_per_atom": -0.908, "structure_is_from": "the Materials Project"}, {"formula": "Sc5Ge3", "space_group": "P6_3/mcm", "share_of_atoms": 0.133, "formation_energy_eV_per_atom": -0.919, "structure_is_from": "the Materials Project"}, {"formula": "ScPdGe", "space_group": "P-62m", "share_of_atoms": 0.1, "formation_energy_eV_per_atom": -0.973, "structure_is_from": "the Materials Project"}], "energy_above_that_mixture_meV_per_atom": 28}, "notes_on_the_results": {"notes": ["The relaxed crystal is itself among the listed phases, one from Alexandria.", "No lower state came from starting with parallel or opposed spins."]}, "run_times": {"relaxation_and_ground_state": ["The learned potential PET-MAD, first guess at the structure, which DFT may not use (12 atoms): 14 s on 4 vCPUs (AMD EPYC).", "r²SCAN single point, 9 runs (12 atoms): from 11 s (144 k-points, light settings) to 32 s (144 k-points, spin-polarised, light settings) on 4 vCPUs (AMD EPYC), summing to 3.5 min.", "r²SCAN single point, 2 runs: 9 s (12 atoms, 432 k-points) and 19 s (24 atoms, 72 k-points, spin-polarised, light settings) on 16 vCPUs (AMD EPYC).", "r²SCAN relaxation, 2 runs (12 atoms): 12 s (200 k-points, 5 steps) and 17 s (432 k-points, 4 steps) on 16 vCPUs (AMD EPYC).", "r²SCAN single point with band energies (12 atoms, 192 k-points, bands at 175 k-points): 15 s on 16 vCPUs (AMD EPYC).", "Together these used 34 vCPU-minutes."]}}